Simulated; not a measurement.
{"formula": "UCoSiC", "space_group": "P4/nmm", "property": "magnetic ground state among collinear orders", "method": {"name": "r²SCAN", "program": "dft", "known_error": "On compounds of Ce, Yb and the actinides in our tests, it told rightly whether a magnet has a net moment or is an antiferromagnet in 29 of 41, and gave moments to 30 of 43 that have no magnetic order. Its competing phases and elements may have used any of our builds. Put on one zero, their energies agreed within 0.13 meV per atom in nine of ten, but about one magnetic run in fifty ended in another state."}, "notes": ["The moments are spins alone, and a site's is that within a sphere whose radius is about 0.4 of its atom's shortest bond.", "The values with spin–orbit coupling rest on a further run, with no atom moved and the spins started along c. All the others leave it out. A small change in an actinide's spin doesn't show that the coupling matters little.", "r²SCAN puts the magnetic metals Cr, Fe and Co too low in energy beside many of their compounds, so one that has been made can seem unstable, most of all where that element is among its competing phases.", "A partly filled 5f shell has several states in r²SCAN, and a calculation can end in one that is up to 0.1 eV per atom above the lowest, with another gap and another ranking of the magnetic orders. In our tests, r²SCAN's volumes for metals with moments on uranium ran from 4% too small to 7% too large. In our tests against measurement, r²SCAN bound uranium's carbides too weakly, by 0.05 to 0.3 eV per atom, and most where they have least carbon.", "The moments on uranium are the spins alone, without the orbital moment, which opposes the spin and is usually as large or larger. The real moments on uranium, and their order, may be quite different, and in many such metals they vanish.", "The fillings of the 5f orbitals in these states weren't compared, so some of the difference between them may not be a coupling of the spins.", "Plain r²SCAN's moments in the antiferromagnetic metals that we tested were about right where the measured ones are large, but 1 to 2 μB too high where those are about 2 μB or less. Plain r²SCAN also gives moments, small or large, to many metals that have no magnetic order.", "DFT can miss strong correlation in the 5f bands of uranium, so the real states at the Fermi level may be quite different."], "caution": "Some of these results are doubtful; see the notes after them.", "structure": {"origin_choice": 2, "cell": {"a": 3.691, "c": 8.081}, "sites": [["U", "2c", 0.25, 0.25, 0.335], ["Co", "2a", 0.75, 0.25, 0], ["Si", "2c", 0.25, 0.25, 0.8492], ["C", "2c", 0.25, 0.25, 0.618]], "relaxed_in": "r²SCAN", "starting_structure": "a calculated one from the Alexandria database"}, "values": {"magnetic_order": "antiferromagnetic", "kind_of_order_is_decided_in_this_method": true, "net_moment_μB_per_formula_unit": 0.0, "site_moments_μB": {"U": [1.31, -1.31], "Co": [0.12, -0.12], "C": [0.03, -0.03]}, "with_spin_orbit": {"sizes_of_spin_moments_μB": {"U": 1.13}}, "without_it_on_the_same_k_points": {"sizes_of_spin_moments_μB": {"U": 1.31}}, "list_of_orders_from_another_structure_or_filling": [{"order": "spins opposed in half of the U–U pairs at 3.68 Å, half at 3.71 Å and half at 6.11 Å", "energy_meV_per_magnetic_atom": -62}, {"order": "spins opposed in half of the U–U pairs at 3.68 Å, 1/4 at 3.71 Å and 1/4 at 6.11 Å", "energy_meV_per_magnetic_atom": -37}, {"order": "spins opposed in half of the U–U pairs at 3.68 Å, 3/4 at 3.71 Å and 1/4 at 6.11 Å", "energy_meV_per_magnetic_atom": -36}, {"order": "spins opposed in none of the U–U pairs at 3.68 Å, none at 3.71 Å and all at 6.11 Å", "energy_meV_per_magnetic_atom": -18.8}, {"order": "spins opposed in all of the U–U pairs at 3.68 Å, half at 3.71 Å and half at 6.11 Å", "energy_meV_per_magnetic_atom": -6.3}, {"order": "parallel spins", "energy_meV_per_magnetic_atom": 0}, {"order": "the ground state's order (spins opposed in none of the U–U pairs at 3.68 Å, all at 3.71 Å and all at 6.11 Å)", "energy_meV_per_magnetic_atom": 79}]}, "ground_state": {"method": "r²SCAN", "program": "dft", "energy_above_hull_meV_per_atom": 24}, "notes_on_the_results": {"notes": ["By their coarse meshes of k-points, the list's energies can be several meV off.", "The runs in the list of orders had another structure, spin state or filling of the orbitals than the ground state, so their energies don't measure the coupling of its spins.", "Spins are parallel out to 3.69 Å, and opposed in all of the U–U pairs at 3.73 Å and in none at 5.22 Å. The spins form alternating (001) layers, 2.7 to 5.4 Å apart.", "This is the lowest state found from nine collinear starts. The list's distances and energies, per U, are from rougher runs with fewer k-points, on the structure to which parallel spins first relaxed. With the two compared states relaxed and with the full k-points, this state lies 59 meV per U below parallel spins. The order that is lowest in the list ends 9.9 meV per U above this one. The list leaves out further states, from +16.8 up.", "Parallel spins gain 26 meV per U by a distortion that changes the crystal's symmetry, to which an opposed order led, and the comparison allows for that. Much of that gain may come from another filling of the f orbitals, and not from the atoms' moves.", "A distortion to a lower symmetry strains the crystal by up to 1.1% and shifts atoms by up to 0.03 Å, which is averaged out in the structure that is given.", "Spin–orbit coupling takes the ground state's density of states at the Fermi level from 0.12 to 0.24 per eV per atom."]}}